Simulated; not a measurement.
{"formula": "Sr4Ta2O9", "space_group": "P-3c1", "property": "relaxed structure and formation energy", "method": {"name": "r²SCAN", "program": "dft", "known_error": "On oxides and halides in our tests, it missed measured formation enthalpies by 0.07 eV per atom and volumes by 1% on average. Its competing phases and elements may have used any of our builds. Put on one zero, their energies agreed within 0.13 meV per atom in nine of ten, but about one magnetic run in fifty ended in another state."}, "notes": ["A learned potential took the relaxation's first steps, and DFT finished it. No distortion of lower symmetry was looked for, except any that an order of spins or orbitals brings, so the crystal may be unstable against one.", "The values with spin–orbit coupling rest on a further run, with no atom moved. All the others leave it out.", "The hull is built from a list of measured and predicted phases of these elements, in the same method. Most of those were relaxed by a learned potential and then loosely by DFT, which in a few left the potential's cell as it was.", "In our tests the cohesive energies of 22 transition metals missed by 0.4 eV per atom on average, and a compound carries its elements' errors in proportion.", "A label such as Sr1 counts that element's sites, in the structure's order.", "The formation energy is relative to fcc Sr (ferromagnetic in r²SCAN, unlike the real metal; the moments lower that metal by about 8 meV per Sr atom), bcc Ta and O₂ molecules.", "The relaxed crystal is itself among the listed phases, one from the Materials Project.", "In a wide-gap oxide of Ti, V, Nb, Ta, Mo or W, the gap in r²SCAN is typically 0 to 15% below the measured edge of absorption, by our tests."], "structure": {"cell": {"a": 5.905, "c": 15.168}, "sites": [["Sr", "4d", "1/3", "2/3", 0.0286], ["Sr", "4d", "1/3", "2/3", 0.3008], ["Ta", "4c", 0, 0, 0.1487], ["O", "6f", 0.2478, 0, 0.25], ["O", "12g", 0.0437, 0.3103, 0.9079]], "relaxed_in": "r²SCAN", "before_relaxation": {"source": "a calculated one from the Materials Project", "space_group": "P-3c1", "cell": {"a": 5.946, "c": 15.387}, "sites": [["Sr", "4d", "1/3", "2/3", 0.0278], ["Sr", "4d", "1/3", "2/3", 0.3011], ["Ta", "4c", 0, 0, 0.1495], ["O", "6f", 0.2484, 0, 0.25], ["O", "12g", 0.0399, 0.3093, 0.9071]]}}, "values": {"formation_energy_eV_per_atom": -3.234, "energy_above_hull_meV_per_atom": 42, "cohesive_energy_eV_per_atom": 6.48, "band_gap_eV": 4.71, "gap_is_direct": true, "least_direct_gap_eV": 4.71, "density_g_per_cm3": 6.21, "volume_Å3_per_atom": 15.27, "magnetic_order": "none", "formation_energy_with_spin_orbit_eV_per_atom": -3.232, "band_gap_with_spin_orbit_eV": 4.71, "least_direct_gap_with_spin_orbit_eV": 4.71, "dimensions_of_bonding": 3, "is_polar": false, "nearest_neighbours_Å": {"Ta–O": 1.92, "Sr–O": 2.39}, "neighbours": {"Sr1": "6 O (3 at 2.49 and 3 at 2.67 Å) [SrO₆ octahedron, angles 78 to 106°]", "Sr2": "6 O (3 at 2.39 and 3 at 2.53 Å)", "Ta": "6 O (3 at 1.92 and 3 at 2.12 Å) [TaO₆ octahedron, uneven bonds, angles 73 to 102°]", "O1": "2 Ta at 2.12 Å (93° apart) and 2 Sr at 2.39 Å", "O2": "1 Ta at 1.92 Å and 3 Sr (1 at 2.49, 1 at 2.53 and 1 at 2.67 Å)"}, "shortest_distances_of_other_pairs_Å": {"Ta–Ta": 3.07, "Sr–Sr": 3.46, "Sr–Ta": 3.49}, "lowest_mixture_of_other_formulas": [{"formula": "Sr6Ta2O11", "space_group": "P1", "share_of_atoms": 0.543, "formation_energy_eV_per_atom": -3.219, "structure_is_by_analogy": true}, {"formula": "Sr5Ta4O15", "space_group": "P-3c1", "share_of_atoms": 0.457, "formation_energy_eV_per_atom": -3.329, "structure_is_from": "the Materials Project"}], "energy_above_that_mixture_meV_per_atom": 35}, "measured": ["Measured on Sr4Ta2O9 (cubic): band gap 4.81 eV (powder)."], "notes_on_the_results": {"notes": ["Through its 6 O, Sr1 shares a face with 1 Sr, edges with 3 Sr, and corners with 3 Sr (Sr–O–Sr 117°) and 6 Ta. Through its 6 O, Sr2 shares a face with 1 Sr, edges with 3 Ta, and corners with 6 Sr (Sr–O–Sr 103 to 117°) and 3 Ta. Through its 6 O, Ta shares a face with 1 Ta, edges with 3 Sr, and corners with 9 Sr.", "The crystal lies 42 meV per atom above another structure of this formula, one from Alexandria in space group P2_1/c. That structure has a formation energy of −3.276 eV per atom and 14.4 Å³ per atom, and is listed with 60 atoms in its primitive cell. On its own mesh of k-points, that structure's gap is 4.2 eV in r²SCAN.", "No moments survive from a start with parallel spins.", "The band gap is direct, at Γ."]}, "run_times": {"relaxation_and_ground_state": ["The learned potential PET-MAD, first guess at the structure, which DFT may not use (30 atoms): 12 s on 4 vCPUs (Intel Xeon).", "r²SCAN single point, 2 runs (30 atoms): 21 s (36 k-points, spin-polarised) and 31 s (144 k-points) on 4 vCPUs (Intel Xeon 6975P-C).", "r²SCAN relaxation (30 atoms, 36 k-points, 5 steps): 21 s on 4 vCPUs (Intel Xeon 6975P-C).", "r²SCAN single point with band energies (30 atoms, 36 k-points, bands at 33 k-points): 14 s on 16 vCPUs (AMD EPYC).", "r²SCAN single point with band energies (30 atoms, 36 k-points, bands at 3 k-points): 18 s on 4 vCPUs (AMD EPYC).", "r²SCAN single point (30 atoms, 36 k-points): 12 s on 4 vCPUs (AMD EPYC).", "r²SCAN+SOC single point with band energies (30 atoms, 36 k-points, bands at 8 k-points): 17 s on 16 vCPUs (AMD EPYC).", "Together these used 16 vCPU-minutes."]}}